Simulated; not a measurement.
{"formula": "LaMn3Ge2", "space_group": "P6_3/mmc", "property": "electric field gradients and quadrupole couplings", "method": {"name": "r²SCAN", "program": "dft", "known_error": "In our tests on 74 crystals, none a known magnet or with a U, 83 quadrupole couplings lay typically 10% from the measured ones, but small ones can be far off, and in four salts with nearly degenerate d orbitals Fe's Mössbauer splittings were mostly 1.6 to 3 times too large."}, "notes": ["The gradients are for atoms at rest. Vzz is the tensor's principal value of largest size. A coupling is the size of eQVzz/h, for the isotope's tabulated quadrupole moment Q (Stone, IAEA, INDC(NDS)-0833, 2021). A site's number counts its element's sites in the structure's order.", "The gradients are those of the magnetic state, whose order, uneven filling of the orbitals or slight distortion can give a site a gradient or an asymmetry that the structure's symmetry forbids. Where it makes a site's atoms differ, the largest is given. An NQR line leaves out the hyperfine field of that order, which would split it.", "The remaining notes are on the crystal's structure and ground state.", "r²SCAN can give a metal moments that are too large, or that the real one lacks, and can choose the wrong order.", "r²SCAN's large moments on Mn made several metals' volumes over 5% too large in our tests."], "caution": "Some of these results are doubtful; see the notes after them.", "values": {"sites": {"La": {"Vzz_1e21_V_per_m2": -1.51, "asymmetry": 0.0, "isotope": "139La", "quadrupole_coupling_size_MHz": 7.53, "highest_NQR_line_MHz": 1.61}, "Mn1": {"Vzz_1e21_V_per_m2": 2.33, "asymmetry": 0.0, "Vzz_axis": "along c", "isotope": "55Mn", "quadrupole_coupling_size_MHz": 18.6, "highest_NQR_line_MHz": 5.58}, "Mn2": {"Vzz_1e21_V_per_m2": 1.23, "asymmetry": 0.0, "Vzz_axis": "along c (towards a neighbouring Ge)", "isotope": "55Mn", "quadrupole_coupling_size_MHz": 9.83, "highest_NQR_line_MHz": 2.95}, "Ge": {"Vzz_1e21_V_per_m2": 2.49, "asymmetry": 0.0, "isotope": "73Ge", "quadrupole_coupling_size_MHz": 11.8, "highest_NQR_line_MHz": 1.97}}}, "structure": {"cell": {"a": 4.291, "c": 14.474}, "sites": [["La", "2b", 0, 0, 0.25], ["Mn", "2a", 0, 0, 0], ["Mn", "4f", "1/3", "2/3", 0.0716], ["Ge", "4f", "1/3", "2/3", 0.6127]], "relaxed_in": "r²SCAN", "starting_structure": "a calculated one from the Alexandria database"}, "ground_state": {"method": "r²SCAN", "program": "dft", "energy_above_hull_meV_per_atom": 53, "magnetic_order": "ferrimagnetic"}, "notes_on_the_results": {"notes": ["By Löwdin's projections, Mn1's d orbitals hold 5.54 electrons, and dxy + dx²−y² − (dxz + dyz)/2 − dz² is +0.03, with z along the axis of Vzz; Mn2's d orbitals hold 5.59 electrons, and dxy + dx²−y² − (dxz + dyz)/2 − dz² is 0.00, with z along the axis of Vzz. These counts move charge from anions to cations, so they compare only between sites with like neighbours, and to about 0.03 electron. A positive imbalance makes Vzz more positive, but uneven p orbitals, which aren't counted, often outweigh it.", "At La and Ge, a coarser mesh of k-points may change the gradient by up to a quarter, or by 0.04 × 10²¹ V/m² where it is small."]}, "run_times": {"this_property": ["r²SCAN single point with electric field gradients, 2 runs (12 atoms, spin-polarised): 19 s (576 k-points) and 71 s (1,125 k-points) on 16 vCPUs.", "r²SCAN single point (12 atoms, 576 k-points, spin-polarised): 56 s on 16 vCPUs (Intel Xeon).", "Together these used 39 vCPU-minutes."]}}